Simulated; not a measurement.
{"material": "amorphous SiO₂/largely crystalline HfO₂ with an oxide layer of 75% Zr and 25% Pr", "family": "dipole layers between amorphous silica and largely crystalline hafnia", "design": {"dopant": "Pr", "codopant": "Zr", "share": 75}, "added_cations_1e14_per_cm2": {"Pr": 1.81, "Zr": 5.44}, "method": "Learned potentials made this structure. NEP89 quenched the two films, and PET-MAD relaxed them, and then, with every mass set to 25 u, melted the middle of the stack at 5000 K, held it at 3200 K for 4.5 ps, cooled it to 1400 K in 9 ps and then to 100 K, and relaxed it. r²SCAN in our DFT code at 500 eV (PAW, Γ point, dipole correction) then relaxed it for up to 12 steps, towards 0.12 eV/Å. Atoms tagged 0 stayed where the potentials put them, and those tagged 2 moved as one body. The undoped stacks' and crystalline oxides' values were calculated beforehand in our DFT code, with the same PAW files. A threshold shift is the vacuum step of a blank, which is the same stack with a layer of HfO₂, less this stack's. The learned potential is poor for open 4f shells, so it melted La in place of Pr, and only the DFT relaxation tells the two apart. There Pr is trivalent, with its 4f electrons held in the core, so their levels are left out of the gap.", "check_against_measurements": "This method missed its check: for six elements, differences between mean shifts were 0.32 V off, where 0.25 was allowed and predicting no change gives 0.44. That supports a large change's direction, and not its size. The other quantities are unchecked. No measured shift was compared for Pr. No measured shift was compared for Zr.", "limits": "There is no silicon channel, gate metal or fixed charge, and the layer was put at the interface by hand. The potentials have no explicit long-range electrostatics. PET-MAD's energies favour large dipoles more than r²SCAN's do, so it probably exaggerates differences between layers. The slab's free faces can set its gap. The melt's height is fixed by an assumed volume for each oxide, which the added thickness mostly repeats.", "note": "This is one small glass. Its step scatters from glass to glass by 0.6 to 1.2 V, depending on the layer, so only the mean of many is a prediction. A state's shares are as our DFT code divides it among the atoms, and another division would give other shares.", "caution": "Some of these results are doubtful; see the notes after them.", "zero_of_the_shifts": "The blank only adds HfO₂ to HfO₂, which should shift nothing, yet its vacuum step lies 0.26 ± 0.05 V from that of the stack with no layer, for an unknown cause. So the zero of these shifts is unsure by about that much, and those from the blank were mostly more negative than the measured ones.", "threshold_shift_of_all_cells_V": {"mean": -0.261, "standard_error": 0.068, "cells": 128, "mean_from_the_stack_with_no_layer": 0.004}, "r2SCAN": {"vacuum_step_hafnia_less_silica_eV": -1.973, "slab_gap_eV": 4.142, "highest_filled_state_shares": {"Si": 0.01, "O": 0.94, "Hf": 0.01, "Pr": 0.01, "Zr": 0.03}, "lowest_empty_state_shares": {"Si": 0.0, "O": 0.35, "Hf": 0.17, "Pr": 0.03, "Zr": 0.44}, "threshold_shift_V": 0.368, "largest_force_left_eV_per_angstrom": 0.093, "dopants": {"Pr": {"effective_coordination_number": 5.87, "oxygen_bond_angstrom": 2.431, "share_of_its_oxygens_on_Si": 0.38, "share_of_its_oxygens_on_Hf": 0.69}, "Zr": {"effective_coordination_number": 5.37, "oxygen_bond_angstrom": 2.099, "share_of_its_oxygens_on_Si": 0.27, "share_of_its_oxygens_on_Hf": 0.58}}, "Si_O_Si_bridges": 42, "oxygens_on_one_Si": 12, "O_O_bonds": 0}, "structure_from_the_learned_potentials": {"cell_angstrom": [10.5, 10.5, 30.0], "elements": "Si Si O O Si O O Si O Si Si Si O O O O Si Si O O O O Si O O O O O Si O Si O O O O O Si O Si O Si O O O O O O O O O Si O Si Si Si Si O Si O O O O O Si Si O O O O O O Si O Hf O Hf O O O O O O O O O Hf O Hf Hf O O O O O O Hf Hf O Hf Hf O O O O O O Hf Hf O Hf Hf Hf O O Hf O Hf O O Hf O Hf O O Hf Hf O Hf O O O O O O Hf O O O O Hf O Hf O O O Pr O O O O O Zr O O Zr O O O O Zr O O Zr Pr O Zr Zr", "tags": "01100001000110100010110101011010010101101011100000010111000111101101010122212111112121121221121211112112222111212221222222221211222111221122111111111111111111111111111", "positions_angstrom": [[4.136, 7.156, 6.699], [10.136, 7.686, 13.884], [7.716, 2.83, 11.457], [8.192, 3.64, 9.017], [0.783, 10.255, 6.351], [3.46, 0.611, 9.383], [5.888, 6.121, 8.917], [2.475, 7.938, 14.24], [10.328, 5.417, 8.296], [1.398, 2.364, 6.844], [1.23, 7.497, 6.27], [5.89, 7.998, 11.934], [9.783, 7.314, 12.342], [1.045, 3.868, 6.42], [2.714, 2.793, 10.512], [9.166, 0.664, 9.216], [3.33, 0.616, 7.775], [4.938, 7.411, 9.314], [5.716, 7.19, 13.309], [4.761, 0.127, 7.236], [4.984, 5.053, 15.292], [10.243, 3.633, 14.402], [5.347, 4.935, 7.895], [3.178, 0.649, 12.033], [4.253, 4.158, 8.804], [5.668, 9.552, 12.238], [7.31, 9.97, 7.452], [1.227, 6.5, 10.397], [8.795, 6.894, 11.12], [4.71, 5.647, 6.58], [8.699, 3.718, 10.536], [0.608, 2.029, 8.225], [0.932, 1.259, 5.715], [1.045, 0.753, 10.478], [3.703, 7.352, 8.258], [3.327, 5.22, 11.104], [5.804, 9.42, 7.52], [5.208, 3.4, 11.114], [0.83, 4.853, 14.295], [8.168, 1.87, 7.07], [10.444, 1.586, 9.637], [9.794, 10.191, 6.947], [9.368, 7.599, 17.098], [5.85, 1.795, 13.128], [2.627, 7.124, 12.812], [0.265, 6.257, 5.826], [1.03, 7.616, 7.899], [5.348, 8.243, 6.452], [2.071, 10.156, 7.369], [5.714, 8.797, 9.024], [7.937, 3.423, 7.444], [10.097, 2.9, 10.523], [8.584, 0.428, 7.694], [2.603, 1.18, 10.635], [3.874, 3.903, 10.366], [2.064, 6.004, 11.736], [6.418, 3.913, 7.267], [10.377, 4.962, 6.733], [2.784, 7.264, 5.842], [4.73, 7.472, 10.898], [10.454, 6.24, 14.66], [8.75, 5.255, 11.069], [7.954, 4.634, 15.484], [0.256, 6.779, 9.064], [6.325, 3.07, 12.221], [7.352, 7.569, 11.328], [2.973, 2.084, 7.146], [9.426, 7.437, 9.714], [0.846, 8.879, 5.5], [8.285, 2.116, 15.591], [8.918, 4.305, 6.489], [9.148, 3.438, 15.578], [3.415, 0.338, 24.436], [10.035, 7.336, 22.973], [5.901, 2.086, 22.673], [8.396, 5.655, 20.398], [5.898, 5.585, 22.68], [7.374, 7.507, 20.035], [4.472, 5.524, 18.882], [9.745, 0.437, 20.864], [1.938, 5.366, 18.234], [4.577, 7.288, 20.787], [0.649, 9.084, 22.68], [6.79, 2.083, 18.787], [0.647, 5.586, 22.686], [8.467, 5.825, 17.116], [2.051, 4.58, 15.334], [2.122, 2.087, 24.065], [5.705, 0.288, 19.124], [8.663, 3.835, 24.441], [8.624, 2.091, 22.477], [4.336, 9.077, 18.878], [4.589, 0.219, 20.879], [3.377, 2.093, 22.481], [7.177, 7.021, 16.025], [10.034, 3.836, 22.97], [2.86, 2.156, 20.427], [4.257, 1.938, 19.061], [0.369, 3.924, 18.917], [8.343, 2.044, 20.319], [5.899, 9.085, 22.677], [9.448, 10.361, 17.088], [9.702, 5.677, 18.852], [3.375, 9.084, 22.484], [3.413, 3.835, 24.439], [8.621, 5.585, 22.484], [2.121, 5.584, 24.069], [3.098, 9.161, 20.453], [1.71, 2.354, 18.388], [8.861, 9.045, 20.404], [2.12, 9.084, 24.068], [6.497, 5.888, 14.486], [8.663, 0.338, 24.431], [8.662, 7.336, 24.443], [7.37, 9.084, 24.065], [9.711, 7.259, 20.963], [10.038, 0.336, 22.964], [6.222, 3.834, 24.49], [3.372, 5.585, 22.483], [7.372, 2.087, 24.061], [3.412, 7.335, 24.438], [4.787, 0.336, 22.966], [6.224, 0.338, 24.491], [0.972, 3.834, 24.497], [3.037, 5.658, 20.291], [7.37, 5.584, 24.068], [4.375, 3.482, 17.154], [5.62, 3.733, 19.171], [0.974, 0.337, 24.491], [0.972, 7.338, 24.5], [6.222, 7.336, 24.493], [6.56, 4.217, 13.318], [6.581, 9.035, 17.864], [3.656, 9.078, 14.468], [4.784, 3.835, 22.965], [8.624, 9.082, 22.482], [4.426, 3.812, 20.816], [2.102, 7.442, 20.01], [0.65, 2.088, 22.677], [4.784, 7.334, 22.967], [7.396, 0.062, 20.182], [5.632, 7.329, 18.942], [7.185, 3.895, 20.514], [9.733, 3.889, 20.75], [6.993, 5.461, 18.473], [1.012, 7.579, 17.78], [6.327, 9.752, 15.256], [4.664, 7.201, 17.066], [10.468, 9.121, 19.176], [2.009, 10.462, 17.295], [4.952, 0.513, 17.193], [4.88, 9.124, 16.366], [1.859, 3.949, 20.444], [3.906, 1.403, 15.09], [0.345, 0.476, 18.425], [1.233, 4.988, 12.714], [0.983, 8.588, 14.085], [8.92, 8.512, 14.488], [1.987, 0.328, 20.196], [3.246, 1.616, 17.039], [9.692, 2.183, 18.852], [2.501, 7.146, 15.672], [8.153, 9.101, 16.237], [6.042, 2.626, 15.43], [9.819, 4.083, 16.952], [3.495, 5.392, 16.613], [4.527, 0.221, 13.357]]}, "structure_after_r2SCAN": {"cell_angstrom": [10.5, 10.5, 30.0], "elements": "Si Si O O Si O O Si O Si Si Si O O O O Si Si O O O O Si O O O O O Si O Si O O O O O Si O Si O Si O O O O O O O O O Si O Si Si Si Si O Si O O O O O Si Si O O O O O O Si O Hf O Hf O O O O O O O O O Hf O Hf Hf O O O O O O Hf Hf O Hf Hf O O O O O O Hf Hf O Hf Hf Hf O O Hf O Hf O O Hf O Hf O O Hf Hf O Hf O O O O O O Hf O O O O Hf O Hf O O O Pr O O O O O Zr O O Zr O O O O Zr O O Zr Pr O Zr Zr", "tags": "01100001000110100010110101011010010101101011100000010111000111101101010122212111112121121221121211112112222111212221222222221211222111221122111111111111111111111111111", "positions_angstrom": [[4.136, 7.156, 6.699], [9.924, 7.652, 13.8], [7.684, 2.799, 11.454], [8.192, 3.64, 9.017], [0.783, 10.255, 6.351], [3.46, 0.611, 9.383], [5.888, 6.121, 8.917], [2.229, 7.93, 14.192], [10.328, 5.417, 8.296], [1.398, 2.364, 6.844], [1.23, 7.497, 6.27], [5.822, 8.014, 11.869], [9.7, 7.307, 12.248], [1.045, 3.868, 6.42], [2.636, 2.777, 10.47], [9.166, 0.664, 9.216], [3.33, 0.616, 7.775], [4.938, 7.411, 9.314], [5.554, 7.263, 13.256], [4.761, 0.127, 7.236], [4.71, 5.013, 15.136], [10.01, 3.594, 14.27], [5.347, 4.935, 7.895], [3.154, 0.629, 12.014], [4.253, 4.158, 8.804], [5.649, 9.576, 12.121], [7.31, 9.97, 7.452], [1.215, 6.483, 10.376], [8.718, 6.861, 11.045], [4.71, 5.647, 6.58], [8.68, 3.685, 10.537], [0.608, 2.029, 8.225], [0.932, 1.259, 5.715], [1.026, 0.714, 10.462], [3.703, 7.352, 8.258], [3.291, 5.155, 11.154], [5.804, 9.42, 7.52], [5.148, 3.256, 11.016], [0.606, 4.81, 14.189], [8.168, 1.87, 7.07], [10.444, 1.577, 9.633], [9.794, 10.191, 6.947], [9.011, 7.553, 16.982], [5.79, 1.727, 13.079], [2.466, 7.076, 12.817], [0.265, 6.257, 5.826], [1.03, 7.616, 7.899], [5.348, 8.243, 6.452], [2.071, 10.156, 7.369], [5.714, 8.797, 9.024], [7.937, 3.423, 7.444], [10.082, 2.879, 10.537], [8.584, 0.428, 7.694], [2.577, 1.16, 10.619], [3.82, 3.863, 10.34], [1.991, 5.942, 11.717], [6.418, 3.913, 7.267], [10.377, 4.962, 6.733], [2.784, 7.264, 5.842], [4.643, 7.468, 10.875], [10.248, 6.204, 14.566], [8.695, 5.227, 11.05], [7.723, 4.644, 15.301], [0.256, 6.779, 9.064], [6.248, 2.983, 12.141], [7.262, 7.504, 11.282], [2.973, 2.084, 7.146], [9.387, 7.413, 9.666], [0.846, 8.879, 5.5], [7.98, 2.12, 15.458], [8.918, 4.305, 6.489], [8.876, 3.414, 15.415], [2.99, 0.248, 24.26], [9.61, 7.246, 22.796], [5.476, 1.996, 22.496], [8.041, 5.559, 20.221], [5.473, 5.495, 22.503], [7.022, 7.423, 19.874], [4.14, 5.444, 18.744], [9.363, 0.345, 20.708], [1.635, 5.284, 18.106], [4.188, 7.22, 20.625], [0.224, 8.994, 22.504], [6.437, 1.987, 18.641], [0.222, 5.496, 22.509], [8.137, 5.777, 16.982], [1.798, 4.546, 15.256], [1.697, 1.997, 23.888], [5.348, 0.2, 18.961], [8.238, 3.745, 24.265], [8.199, 2.001, 22.3], [3.966, 8.977, 18.684], [4.206, 0.118, 20.7], [2.952, 2.003, 22.304], [6.853, 6.972, 15.9], [9.609, 3.746, 22.793], [2.485, 2.077, 20.237], [3.903, 1.857, 18.892], [0.017, 3.831, 18.753], [7.986, 1.945, 20.135], [5.474, 8.995, 22.501], [9.101, 10.304, 16.897], [9.39, 5.613, 18.696], [2.95, 8.994, 22.307], [2.988, 3.745, 24.262], [8.196, 5.495, 22.308], [1.696, 5.494, 23.893], [2.724, 9.083, 20.268], [1.382, 2.302, 18.194], [8.516, 8.963, 20.212], [1.695, 8.994, 23.891], [6.233, 5.857, 14.344], [8.238, 0.248, 24.255], [8.237, 7.246, 24.266], [6.944, 8.994, 23.889], [9.336, 7.173, 20.786], [9.612, 0.246, 22.788], [5.797, 3.744, 24.314], [2.947, 5.495, 22.306], [6.946, 1.997, 23.885], [2.987, 7.245, 24.261], [4.362, 0.246, 22.79], [5.799, 0.248, 24.314], [0.547, 3.744, 24.32], [2.655, 5.567, 20.109], [6.944, 5.494, 23.891], [4.139, 3.434, 17.028], [5.265, 3.642, 19.022], [0.549, 0.247, 24.314], [0.547, 7.248, 24.324], [5.796, 7.246, 24.317], [6.328, 4.186, 13.201], [6.24, 8.967, 17.721], [3.404, 9.064, 14.389], [4.359, 3.745, 22.789], [8.198, 8.992, 22.306], [4.028, 3.72, 20.644], [1.737, 7.365, 19.826], [0.224, 1.998, 22.501], [4.359, 7.244, 22.79], [7.045, -0.038, 19.997], [5.291, 7.25, 18.818], [6.812, 3.803, 20.363], [9.348, 3.801, 20.571], [6.672, 5.372, 18.334], [0.663, 7.441, 17.638], [5.97, 9.698, 15.104], [4.409, 7.09, 16.932], [10.139, 9.066, 18.988], [1.7, 10.422, 17.079], [4.603, 0.418, 17.046], [4.541, 9.023, 16.265], [1.472, 3.859, 20.296], [3.705, 1.434, 14.941], [0.03, 0.393, 18.195], [1.087, 4.937, 12.638], [0.745, 8.58, 14.038], [8.646, 8.415, 14.361], [1.623, 0.248, 19.99], [2.951, 1.565, 16.846], [9.363, 2.087, 18.688], [2.238, 7.156, 15.638], [7.811, 9.034, 16.068], [5.738, 2.712, 15.267], [9.522, 4.04, 16.804], [3.248, 5.331, 16.509], [4.494, 0.142, 13.332]]}, "notes_on_the_results": {"known_limit": "Where our DFT code holds a lanthanide's 4f shell in the core, it uses pslibrary's PAW files with an added f projector. That projector was set by agreement with VASP, so a repeat in VASP isn't wholly independent. "}, "run_times": ["melt and quench of 2 cells with the learned potential PET-MAD, 64 runs (167 atoms): 2,138 to 7,939 s each on 4 vCPUs (AMD EPYC, Intel Xeon).", "r²SCAN relaxation in our DFT code, 128 runs (167 atoms): 136 to 1,283 s each on 16 vCPUs (AMD EPYC, Intel Xeon).", "HSE06 single point in our DFT code, 4 runs (167 atoms): 531 to 1,352 s each on 16 vCPUs (AMD EPYC, Intel Xeon)."]}